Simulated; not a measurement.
{"formula": "Sr3Ca2Bi3", "space_group": "P6_3/mcm", "property": "magnetic moments under pressure", "method": {"name": "r²SCAN+rVV10, from cells of slightly less and more volume with the shape and atoms relaxed, at 0 K", "program": "dft", "known_error": "In our tests of r²SCAN on three strongly magnetic metals, the net moment's fall with pressure was within 12% of the measured one in two of them, but three times too small in YFe₂, and in 29 crystals whose d ln m/d ln V was 1 or more, another meta-GGA found no magnetic order in half, and typically differed by a factor of two in the rest."}, "notes": ["The values leave out spin–orbit coupling."], "caution": "The crystal's structure or ground state is in some doubt; see the notes after the results.", "values": {"log_moment_slope_with_log_volume": -0.15, "hydrostatic_bulk_modulus_GPa": 32.5}, "structure": {"cell": {"a": 9.513, "c": 7.194}, "sites": [["Sr", "6g", 0.252, 0, 0.25], ["Ca", "4d", "1/3", "2/3", 0], ["Bi", "6g", 0.6069, 0, 0.25]], "relaxed_in": "r²SCAN+rVV10", "starting_structure": "a calculated one, made by putting other elements into a structure from the Materials Project or the Crystallography Open Database and relaxing it with the learned potential PET-OMat"}, "ground_state": {"method": "r²SCAN+rVV10", "program": "dft", "energy_above_hull_meV_per_atom": 14, "magnetic_order": "ferromagnetic", "kind_of_order_is_decided_in_this_method": false}, "notes_on_the_results": {"notes": ["With 2% less and more volume (steps of 0.02 in ln V), and the shape and atoms relaxed, in the same magnetic order, the pressure changes by +0.68 and −0.62 GPa, which is a bulk modulus of 32.5 GPa. Each 1% of volume changes a by 0.26% and c by 0.49%.", "The integral of the spin density's size, which is 0.13 μB per atom, changes by +0.25% when squeezed and by −0.34% when stretched, so d ln m/d ln V is −0.15. The net moment changes by +0.004 and −0.005 μB per formula unit.", "The remaining notes are on the crystal's structure and ground state.", "The magnetic order is undecided, since a rougher run with opposed spins, which are slight within the atomic spheres, ended near or below parallel spins and wasn't followed up. DFT often gives a metal weak moments that the real one lacks, so this one's may not be real.", "The ground state's bands, in r²SCAN+rVV10, touch or overlap only slightly, and that functional can close a real gap."]}, "run_times": {"this_property": ["r²SCAN+rVV10 relaxation in a fixed cell, 5 runs (16 atoms, 189 k-points, spin-polarised): from 20 s (1 step) to 2.5 min (4 steps) on 16 vCPUs, summing to 5.5 min."]}}